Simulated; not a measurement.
{"formula": "BiSb3Te3S3", "space_group": "Cm", "property": "relaxed structure and formation energy", "method": {"name": "r²SCAN+rVV10", "program": "dft", "known_error": "On layered crystals in our tests, it missed measured formation enthalpies by 0.08 eV per atom and volumes by 1.9% on average. Its competing phases and elements may have used one too. Put on one zero, their energies agreed within 0.13 meV per atom in nine of ten, but about one magnetic run in fifty ended in another state."}, "notes": ["The values with spin–orbit coupling rest on a further run, with no atom moved. All the others leave it out. In our tests on four compounds of Pb, formation energies lay 0.12 eV per atom below measured enthalpies on average without the coupling, and 0.03 below with it.", "The hull is built from a list of measured and predicted phases of these elements, in the same method. Most of those were relaxed by a learned potential and then loosely by DFT, which in a few left the potential's cell as it was.", "Without spin–orbit coupling, which lowers free atoms of Tl, Pb, Bi and Po, the cohesive energy is too high.", "A label such as Sb1 counts that element's sites, in the structure's order.", "Our list of phases has no other structure of this formula, so none was compared.", "Its two gaps alone don't show whether spin–orbit coupling has inverted the bands.", "Without spin–orbit coupling, the gap in r²SCAN+rVV10 of a compound of Pb, Bi or Po can be far wider than the real one, as it is in PbTe and Bi₂Te₃.", "With spin–orbit coupling a gap in r²SCAN+rVV10 is usually too narrow, unless the bands are inverted, so it needn't be nearer the real one than the gap without."], "caution": "Some of these results are doubtful; see the notes after them.", "values": {"formation_energy_eV_per_atom": -0.23, "energy_above_hull_meV_per_atom": 31, "cohesive_energy_eV_per_atom": 3.0, "band_gap_eV": 0.33, "gap_is_direct": true, "least_direct_gap_eV": 0.33, "density_g_per_cm3": 5.88, "volume_Å3_per_atom": 29.76, "magnetic_order": "none", "formation_energy_with_spin_orbit_eV_per_atom": -0.198, "band_gap_with_spin_orbit_eV": 0.1, "least_direct_gap_with_spin_orbit_eV": 0.1, "dimensions_of_bonding": 2, "is_polar": true, "nearest_neighbours_Å": {"Sb–S": 2.55, "Bi–S": 2.83, "Sb–Te": 2.88}, "neighbours": {"Bi": "3 S (1 at 2.83 and 2 at 2.89 Å) and 3 Te (2 at 3.04 and 1 at 3.09 Å) [BiS₃Te₃ octahedron, angles 85 to 93°]", "Sb1": "4 S (1 at 2.55, 2 at 2.99 and 1 at 3.15 Å) and 2 Te at 2.91 Å", "Sb2": "3 Te (1 at 2.88 and 2 at 2.93 Å) and 3 S (2 at 3.06 and 1 at 3.18 Å)", "Sb3": "5 S (1 at 2.69, 2 at 2.75 and 2 at 2.87 Å) and 1 Te at 3.19 Å [SbS₅Te octahedron, angles 86 to 97°]", "Te1": "1 Sb at 2.88 Å and 2 Bi at 3.04 Å", "Te2": "3 Sb (2 at 2.91 and 1 at 3.19 Å)", "Te3": "2 Sb at 2.93 Å and 1 Bi at 3.09 Å", "S1": "1 Bi at 2.83 Å and 5 Sb (2 at 2.87, 2 at 3.06 and 1 at 3.15 Å)", "S2": "3 Sb (1 at 2.55 and 2 at 2.75 Å)", "S3": "4 Sb (1 at 2.69, 2 at 2.99 and 1 at 3.18 Å) and 2 Bi at 2.89 Å"}, "shortest_distances_of_other_pairs_Å": {"Sb–Sb": 3.99}, "lowest_mixture_of_other_formulas": [{"formula": "Sb2S3", "space_group": "Pnma", "share_of_atoms": 0.45, "formation_energy_eV_per_atom": -0.319, "structure_is_from": "the Materials Project"}, {"formula": "BiSb3Te6", "space_group": "Cm", "share_of_atoms": 0.4, "formation_energy_eV_per_atom": -0.167, "structure_is_from": "the Materials Project"}, {"formula": "Bi2Te2S", "space_group": "R-3m", "share_of_atoms": 0.15, "formation_energy_eV_per_atom": -0.339, "structure_is_from": "the Materials Project"}], "energy_above_that_mixture_meV_per_atom": 31}, "structure": {"cell": {"a": 20.288, "b": 4.116, "c": 7.189, "beta": 97.54}, "sites": [["Bi", "2a", 0, 0, 0], ["Sb", "2a", 0.1739, 0, 0.3884], ["Sb", "2a", 0.4909, 0, 0.5049], ["Sb", "2a", 0.6637, 0, 0.9106], ["Te", "2a", 0.4063, 0, 0.7968], ["Te", "2a", 0.757, 0, 0.5866], ["Te", "2a", 0.9064, 0, 0.3058], ["S", "2a", 0.0842, 0, 0.715], ["S", "2a", 0.2341, 0, 0.0977], ["S", "2a", 0.5848, 0, 0.1845]], "relaxed_in": "r²SCAN+rVV10", "before_relaxation": {"source": "a calculated one, made by putting other elements into a structure from the Materials Project or the Crystallography Open Database and relaxing it with the learned potential PET-OMat", "space_group": "Cm", "cell": {"a": 23.568, "b": 4.162, "c": 7.231, "beta": 98.48}, "sites": [["Bi", "2a", 0, 0, 0], ["Sb", "2a", 0.1501, 0, 0.3953], ["Sb", "2a", 0.4963, 0, 0.507], ["Sb", "2a", 0.6438, 0, 0.9157], ["Te", "2a", 0.4201, 0, 0.7895], ["Te", "2a", 0.7232, 0, 0.5999], ["Te", "2a", 0.9222, 0, 0.308], ["S", "2a", 0.0735, 0, 0.7154], ["S", "2a", 0.2025, 0, 0.1064], ["S", "2a", 0.5736, 0, 0.1937]]}}, "notes_on_the_results": {"notes": ["DFT reaches this structure both by itself and after a learned potential has taken the relaxation's first steps. No distortion of lower symmetry was looked for, except any that an order of spins or orbitals brings, so the crystal may be unstable against one.", "With a gap as narrow as this crystal's, r²SCAN+rVV10 can put the wrong valley lowest, as it does in Ge.", "The crystal's relaxation moved far from the starting structure.", "Through its 3 Te and 3 S, Bi shares edges with 2 Bi and 7 Sb, and corners with 3 Sb. Through its 2 Te and 4 S, Sb1 shares edges with 1 Bi and 8 Sb, and corners with 3 Bi. Through its 3 Te and 3 S, Sb2 shares edges with 4 Bi and 5 Sb, and corners with 3 Sb (Sb–S–Sb 176 to 180°). Through its 1 Te and 5 S, Sb3 shares edges with 2 Bi and 7 Sb, and corners with 3 Sb (Sb–S–Sb 176 to 180°).", "The strongest bonds, judged by their lengths, form layers, and the shortest contact between those is Te–Te at 3.81 Å.", "The formation energy is relative to rhombohedral Bi, rhombohedral Sb, trigonal Te and orthorhombic S₈.", "No moments survive from a start with parallel spins.", "The band gap is direct, at Γ."]}, "run_times": {"relaxation_and_ground_state": ["The learned potential PET-MAD, first guess at the structure, which DFT may not use (10 atoms): 12 s on 4 vCPUs (Intel Xeon).", "r²SCAN+rVV10 single point, 5 runs (10 atoms, 36 k-points): from 8 s (light settings) to 31 s (spin-polarised) on 4 vCPUs, summing to 78 s.", "r²SCAN+rVV10 relaxation, 3 runs (10 atoms): from 9 s (36 k-points, 2 steps) to 54 s (60 k-points, 11 steps) on 4 vCPUs, summing to 95 s.", "r²SCAN+rVV10 relaxation (10 atoms, 144 k-points, 5 steps): 4 s on one H100 GPU.", "r²SCAN+rVV10 single point with band energies, 2 runs (10 atoms, 100 k-points): 19 s (bands at 5 k-points) and 60 s (bands at 127 k-points) on 4 vCPUs (Intel Xeon 6975P-C).", "r²SCAN+rVV10+SOC single point with band energies (10 atoms, 36 k-points, bands at 9 k-points): 49 s on 4 vCPUs (AMD EPYC).", "r²SCAN+rVV10+SOC single point with band energies (10 atoms, 36 k-points, with a search for the band edges over many further k-points): 42 s on 16 vCPUs (Intel Xeon).", "Together these used 32 vCPU-minutes and 4 s of an H100."]}}